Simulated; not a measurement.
{"formula": "SrNiO3", "space_group": "P6_3mc", "property": "core-level shift in X-ray photoemission", "of": {"line": "Ni 2p", "reference": "NiAl, in space group 221"}, "method": {"name": "r²SCAN without a U or spin–orbit coupling, with a core electron taken out of one atom in a supercell of 60 atoms, and the valence electrons relaxed (ΔSCF). Our own script subtracts the reference crystal's result", "program": "VASP 6.6.1, with our DFT code and pydefect 0.10.1 for a charged supercell's images", "known_error": "In our tests on 16 lines of oxides with a gap, 11 shifts were 0.4 to 1.5 eV above the measured ones, by 1.1 on average, and the others, which were Ti's and those of the narrow-gap Bi₂O₂Se, were up to 0.8 below them."}, "notes": ["The hole leaves the supercell charged. The screening part includes a correction of +0.42 eV for its periodic images, with the electrons' permittivity of 4.5 to 8.0 that our DFT code gives in r²SCAN.", "Counted from the valence band's top, as the known error's measurements of such crystals are too, a shift tells as much of that top as of the atom's charge. Counted from the Fermi level, as most spectra are, the line would lie higher by up to that top's real distance from the conduction band. The top is r²SCAN's, whose error differs between kinds of state, so a small shift between two crystals with unlike tops may be the functional's.", "A positive shift is a higher binding energy than the reference's. The initial-state part is from the level's depth in the ground state, and the screening part is positive where the hole is screened less well than in the reference. Satellites, vibrations and surfaces are left out.", "The level's depth is from the crystal's own cell, and the screening part from two runs of the supercell with the same settings, with the hole and without. There the hole's atom is a species of its own, and the others may have softer PAW files.", "The reference was calculated at its measured structure.", "The remaining notes are on the crystal's structure and ground state.", "In a compound of low-spin Fe, Co or Ni without moments, the gap in r²SCAN+U can be too wide as well as too narrow."], "caution": "The crystal's structure or ground state is in some doubt; see the notes after the results.", "values": {"binding_energy_from_the_valence_band_top_eV": 854.81, "binding_energy_shift_eV": 2.01, "initial_state_part_eV": 1.08, "screening_part_eV": 0.93, "counted_from": "the valence band's top", "reference_counted_from": "the Fermi level"}, "structure": {"cell": {"a": 5.386, "c": 4.765}, "sites": [["Sr", "2b", "1/3", "2/3", 0], ["Ni", "2a", 0, 0, 0.1888], ["O", "6c", 0.1532, 0.8468, 0.4371]], "relaxed_in": "r²SCAN+U (U = 2.4 eV on Ni)", "starting_structure": "a calculated one from the Alexandria database"}, "ground_state": {"method": "r²SCAN+U", "program": "our DFT code", "energy_above_hull_meV_per_atom": 16, "magnetic_order": "none"}, "notes_on_the_results": {"notes": ["The remaining notes are on the crystal's structure and ground state.", "The crystal lies 16 meV per atom above another structure of this formula, one from our own calculations in space group Pnma."]}, "run_times": {"this_property": ["Our DFT code, r²SCAN DFPT permittivity and Born charges with their ground state (10 atoms, 6×6×6 k-mesh, further k-points of its own for the field's response): 13 s on 16 vCPUs (AMD EPYC).", "pydefect, image-charge correction: 1 s on 4 vCPUs (Intel Xeon).", "Its runs, timed or not, include those on its reference."]}}